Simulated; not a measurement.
{"formula": "Mg3(AsO4)2", "space_group": "P2_1/c", "property": "Seebeck coefficient against doping and temperature", "of": {"carriers": "holes"}, "method": {"name": "Boltzmann equation at a constant relaxation time, on r²SCAN's bands with spin–orbit coupling", "program": "The DFT code and BoltzTraP2 26.3.1", "known_error": "In our only tests with gaps over 1 eV in r²SCAN, on three oxides and TiCoSb, whose gaps reach 2.2 eV, it fell short of all 14 measured coefficients, typically by a third. Our checks add no k-points between the lines that a note describes, so a value can occasionally be off by several times what they show, above all where many bands cross near an edge, as in a supercell."}, "notes": ["Each mass is that of one parabolic band with as many holes and the same conductivity or Seebeck coefficient.", "The values without an axis are for grains of all orientations side by side. In so low a symmetry the axes are the conductivity's principal ones, which are found anew at each doping and temperature.", "While one sign of carrier conducts, the coefficient depends on how the relaxation time changes with energy, and not on its length. The second set of values has scattering in proportion to the density of states, which in doped crystals missed measurements by more, nearly always falling short, and sometimes had the wrong sign.", "Doping only moves the Fermi level in the static crystal's bands, which is crude at 10²¹ per cm³. Phonon drag and polarons are left out, and whether the crystal can be so doped or so heated isn't calculated.", "The remaining notes are on the crystal's structure and ground state.", "The gap in r²SCAN is typically 20 to 30% too narrow, by our tests."], "caution": "Some of these results are doubtful; see the notes after them.", "structure": {"cell": {"a": 5.313, "b": 8.326, "c": 9.012, "beta": 120.39}, "sites": [["Mg", "2a", 0, 0, 0], ["Mg", "4e", 0.0028, 0.1428, 0.6033], ["As", "4e", 0.349, 0.6961, 0.3054], ["O", "4e", 0.1727, 0.6244, 0.7413], ["O", "4e", 0.2014, 0.5654, 0.1403], ["O", "4e", 0.2652, 0.6474, 0.4573], ["O", "4e", 0.2899, 0.199, 0.115]], "relaxed_in": "r²SCAN", "starting_structure": "a calculated one from the Materials Project"}, "values": {"net_doping_per_cm3": [1e+18, 1e+19, 1e+20, 1e+21], "seebeck_coefficient_microvolt_per_K": {"300 K": [834, 636, 437, 238], "600 K": [867, 669, 470, 270], "900 K": [890, 691, 493, 293]}, "seebeck_coefficient_with_scattering_by_density_of_states_microvolt_per_K": {"300 K": [816, 618, 419, 223], "600 K": [863, 665, 466, 267], "900 K": [892, 693, 495, 296]}, "seebeck_coefficient_by_axis_microvolt_per_K": {"best conducting": {"300 K": [833, 634, 436, 236], "600 K": [861, 663, 464, 263], "900 K": [879, 681, 482, 282]}, "second": {"300 K": [840, 641, 443, 245], "600 K": [880, 682, 483, 284], "900 K": [908, 710, 512, 313]}, "third": {"300 K": [null, null, null, null], "600 K": [null, null, null, null], "900 K": [null, null, null, null]}}, "conductivity_over_relaxation_time_1e18_per_ohm_m_s": {"300 K": [0.003, 0.03, 0.3, 2.9], "600 K": [0.0021, 0.021, 0.2, 2.0], "900 K": [0.0015, 0.015, 0.15, 1.4]}, "conductivity_over_relaxation_time_by_axis_1e18_per_ohm_m_s": {"best conducting": {"300 K": [0.007, 0.07, 0.7, 6.8], "600 K": [0.0046, 0.046, 0.46, 4.4], "900 K": [0.0032, 0.032, 0.32, 3.1]}, "second": {"300 K": [0.0015, 0.015, 0.15, 1.4], "600 K": [0.0011, 0.011, 0.11, 1.1], "900 K": [0.00085, 0.0085, 0.085, 0.83]}, "third": {"300 K": [null, null, null, null], "600 K": [null, null, null, null], "900 K": [null, null, null, null]}}, "fermi_level_below_the_valence_band_top_eV": {"300 K": [-0.2, -0.14, -0.08, -0.02], "600 K": [-0.44, -0.32, -0.21, -0.08], "900 K": [-0.7, -0.52, -0.34, -0.16]}, "conductivity_mass_in_electron_masses": {"300 K": [9.3, 9.3, 9.3, 9.6], "600 K": [14, 14, 14, 14], "900 K": [19, 19, 19, 20]}, "seebeck_mass_in_electron_masses": {"300 K": [14, 14, 14, 13], "600 K": [9.0, 9.0, 9.0, 8.6], "900 K": [7.2, 7.2, 7.1, 6.9]}, "highest_power_factor_over_relaxation_time_1e10_W_per_m_K2_s": {"300 K": 17, "600 K": 14, "900 K": 12}, "doping_at_that_power_factor_per_cm3": {"300 K": 1e+21, "600 K": 1e+21, "900 K": 1e+21}, "seebeck_coefficient_at_that_power_factor_microvolt_per_K": {"300 K": 238, "600 K": 270, "900 K": 293}, "gap_of_these_bands_eV": 4.75}, "ground_state": {"method": "r²SCAN", "program": "dft", "energy_above_hull_meV_per_atom": 7, "magnetic_order": "none"}, "notes_on_the_results": {"notes": ["The holes are so heavy that they may hop rather than move in bands, which the calculation assumes.", "The bands have a gap of 4.75 eV, against a gap of 4.75 eV without spin–orbit coupling.", "Within 0.3 eV of their top, the valence bands have maxima at the zone-boundary point k = (0, 0, 0.5) (one valley, shared by 2 bands), at the zone-boundary point k = (0, 0.5, 0.5) (one valley, shared by 2 bands, 0.02 eV lower), at the zone-boundary point k = (0.5, 0, −0.5) (one valley, 0.11 eV lower), at Γ (one valley, 0.15 eV lower) and further off at other points. Here k is in the reciprocal axes of the conventional cell. Valleys with a barrier of under 15 meV between them count as one. Where two bands cross, the interpolation can make the crossing look like a valley.", "The sums count the calculated bands' states within 1.2 eV of the band edges, with BoltzTraP2's limit on the Fermi function's argument (fd._FD_XMAX) set to 60. For the second set, our script finds the mean squared velocity at each energy in bins of 0.005 meV, on up to eight randomly shifted k-meshes.", "BoltzTraP2 interpolated the bands from 413 k-points that symmetry leaves distinct, and misses further points near the edges by about 2 meV. The crystal's lattice planes lie up to 8.3 Å apart, so each k-point near a band edge was put on a line of 16 across the zone, at right angles to those planes. As a check, the sums were repeated with lines of half as many, and with a Fourier series that is smoother from one line to the next, each time with other random shifts. That changes the given tables of Seebeck coefficients and conductivities by 2% or less, with a coefficient's size taken as at least 86 μV/K and at most 500. Any that it changes by over 5%, or doesn't give, is null, as is an axis's coefficient wherever its conductivity is. So is any mass or power factor that rests on one, or itself changes by over 10%, or whose best doping isn't settled.", "The highest power factor is sought among the dopings of 10¹⁷ to 10²¹ per cm³ that give the coefficient the carriers' own sign, and leave the Fermi level within 0.5 eV of the gap. At 300, 600 and 900 K it is still rising at one of those limits.", "The remaining notes are on the crystal's structure and ground state.", "The crystal lies 7 meV per atom above another structure of this formula, one from the Materials Project in space group I-4."]}, "run_times": {"this_property": ["r²SCAN+SOC single point with band energies, 3 runs (26 atoms, 36 k-points): from 38 s (bands at 103 k-points) to 58 s (bands at 42 k-points) on 16 vCPUs, summing to 2.4 min.", "r²SCAN+SOC single point with band energies, 2 runs (26 atoms, 36 k-points, bands at 136 k-points): 84 s to 1.9 min each on 16 vCPUs (Intel Xeon).", "BoltzTraP2, band interpolation and Boltzmann transport, 3 runs (26 atoms, 22 bands): from 22 s (413 irreducible k-points) to 28 s (292 irreducible k-points) on 4 vCPUs (Intel Xeon), summing to 76 s.", "BoltzTraP2, band interpolation and search for valleys (26 atoms, 22 bands, 147 irreducible k-points): 2 s on 4 vCPUs (AMD EPYC).", "Together these used 97 vCPU-minutes."]}}